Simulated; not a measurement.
{"formula": "Ca2RhPd3Sn4", "space_group": "P-4m2", "property": "Bader charges", "method": {"name": "r²SCAN, with Bader's analysis of the density", "program": "our DFT code", "known_error": "In our tests on over 100 crystals, our DFT code's and VASP's mean charges of an element differed by 0.01 e in the median, and by about 0.3 e at most, in perchlorates, where our DFT code's match a calculation with all the electrons."}, "notes": ["Sites are numbered by element in the order of the structure's list, and are given only where an element's atoms differ by 0.05 e or more.", "A Bader charge is not an oxidation state: in a salt it's usually smaller, and in an alloy it also counts how the atoms share the space.", "Our own script averages the atoms' charges, and gives any maximum of the density on a bond between two like atoms of a non-metal or metalloid to those atoms.", "Electrons between the atoms, as in an electride, count as an atom's unless the density has a maximum there.", "The values leave out spin–orbit coupling."], "structure": {"cell": {"a": 4.407, "c": 11.274}, "sites": [["Ca", "2g", 0, 0.5, 0.2469], ["Rh", "1a", 0, 0, 0], ["Pd", "1b", 0.5, 0.5, 0], ["Pd", "2g", 0, 0.5, 0.6406], ["Sn", "1c", 0.5, 0.5, 0.5], ["Sn", "1d", 0, 0, 0.5], ["Sn", "2g", 0, 0.5, 0.8723]], "relaxed_in": "r²SCAN", "starting_structure": "a calculated one from the Alexandria database"}, "values": {"mean_charges_e": {"Ca": 1.45, "Rh": -0.77, "Pd": -0.94, "Sn": 0.17}, "charges_of_unlike_sites_e": {"Pd1": -0.7, "Pd2": -1.06}, "mean_basin_volumes_Å3": {"Ca": 14.9, "Rh": 23.0, "Pd": 24.1, "Sn": 23.4}}, "ground_state": {"method": "r²SCAN", "program": "our DFT code", "energy_above_hull_meV_per_atom": 33, "magnetic_order": "none"}, "run_times": {"this_property": ["Our DFT code, r²SCAN single point with Bader charges (10 atoms, 384 k-points): 34 s on 4 vCPUs (AMD EPYC)."]}}